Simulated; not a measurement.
{"formula": "Ni8GaAs2", "space_group": "C2/m", "property": "orbital make-up of the electronic states", "method": {"name": "r²SCAN, with Löwdin's projections of the states", "program": "our DFT code", "known_error": "In our tests on 61 crystals, our DFT code and VASP agreed within 0.05 eV on a centre and 1 point on a share nine times in ten, but another choice of orbitals often changes a share by 10 to 60% of itself, and typically moves a centre by 0.1 eV, or by 0.3 for an early metal's d and 0.7 for a metal's p."}, "notes": ["Our DFT code projects the states on free atoms' orbitals, made orthogonal by Löwdin's method, and our own script averages over energy, so counts and shares are approximate.", "A shell's centre is the mean energy of the middle 80% of its filled states, over all its element's atoms, and its marks are the means around their 10% and 90% points. Its count includes its share of the bonds, so a formally empty shell has one too.", "Energies are from the Fermi level, and states are counted down to −12 eV, or −17 for Ga 4s, Ga 4p, As 4s and As 4p. A shell may have gaps between its marks, so its centre is a mean and needn't be a level. Weight in a distant band can pull a mark far out, and the centre too.", "Densities of states are of both spins, and are converged to about 5%, except beside narrow peaks and in dips. Those at the Fermi level are averaged over about 0.1 eV, so beside a steep edge they take in its tail.", "The rest of the states lies in shells that aren't named, such as most elements' outer s, or in no orbital, as between the atoms. Most metals' empty p shells aren't projected on, so their neighbours' counts and shares take in part of that weight."], "values": {"filled_shells": {"Ni 3d": {"electrons_per_atom": 8.9, "centre_eV": -1.87, "lower_mark_eV": -3.8, "upper_mark_eV": -0.6}, "Ga 4s": {"electrons_per_atom": 1.3, "centre_eV": -7.73, "lower_mark_eV": -9.3, "upper_mark_eV": -4.2}, "Ga 4p": {"electrons_per_atom": 2.6, "centre_eV": -4.02, "lower_mark_eV": -7.0, "upper_mark_eV": -1.7}, "As 4s": {"electrons_per_atom": 1.6, "centre_eV": -12.64, "lower_mark_eV": -13.9, "upper_mark_eV": -6.6}, "As 4p": {"electrons_per_atom": 3.8, "centre_eV": -5.39, "lower_mark_eV": -7.3, "upper_mark_eV": -2.1}}, "states_at_the_fermi_level_per_eV_per_atom": 0.68, "mean_states_per_eV_per_atom_in_ranges_from_the_fermi_level": {"−1.5 to 0 eV": 1.92, "−0.3 to 0 eV": 0.93, "0 to 0.3 eV": 0.53, "0 to 1.5 eV": 0.41}, "shares_at_the_fermi_level_percent": {"Ni 3d": 80, "As 4p": 9, "Ga 4p": 3, "As 4s": 2, "Ga 4s": 1, "the rest": 6}, "states_at_the_fermi_level_per_eV_per_atom_of_its_element": {"Ni 3d": 0.75, "Ga 4s": 0.051, "Ga 4p": 0.21, "As 4s": 0.06, "As 4p": 0.32}}, "structure": {"cell": {"a": 13.255, "b": 3.629, "c": 5.715, "beta": 112.04}, "sites": [["Ni", "4i", 0.087, 0, 0.4619], ["Ni", "4i", 0.1748, 0, 0.9333], ["Ni", "4i", 0.3422, 0, 0.7636], ["Ni", "4i", 0.4651, 0, 0.2528], ["Ga", "2a", 0, 0, 0], ["As", "4i", 0.3059, 0, 0.3278]], "relaxed_in": "r²SCAN", "starting_structure": "a calculated one from the Alexandria database"}, "ground_state": {"method": "r²SCAN", "program": "our DFT code", "energy_above_hull_meV_per_atom": 51, "magnetic_order": "none"}, "notes_on_the_results": {"notes": ["Within 1.5 eV of the Fermi level the density of states, per eV and atom and averaged over about 0.1 eV, is highest (2.76) at −1.20 eV. Within 1.5 eV of the Fermi level it is lowest (0.28) at +0.65 eV.", "The remaining notes are on the crystal's structure and ground state.", "Another structure of this formula, one from Alexandria in space group Immm, lies 16 meV per atom below the crystal."]}, "run_times": {"this_property": ["Our DFT code, r²SCAN single point with density of states (11 atoms, 700 k-points, 4,693-point k-mesh for the density of states): 3.3 min on 16 vCPUs (Intel Xeon)."]}}